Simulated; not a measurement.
{"material": "amorphous Si₆₈Y₂₀B₁₂ oxynitride with 60% N", "nominal_atomic_percent": {"B": 4.97, "N": 35.16, "O": 23.44, "Si": 28.15, "Y": 8.28}, "how_its_cells_were_made": "The learned potential PET-MAD-S 1.6 cooled 6 melts of about 100 atoms (starting temperature 4200 to 4400 K) at 110 to 120 K/ps, with its pressure corrected to DFT's, to 45% of their starting temperature, and then to 300 K in a few ps. VASP, in r²SCAN+rVV10 without spin, then relaxed each glass's atoms and volume at 0 K. Springs kept the hot anions from pairing. So fast a quench leaves more disorder than a real glass has, and the composition may really crystallise or unmix.", "caution": "Some of these results are doubtful; see the notes after them.", "cells": 6, "density": {"method": "The volume that VASP's r²SCAN+rVV10 gave after the learned potential's quench.", "known_error": "It was 4% from the measured density (root mean square) in 45 oxide glasses and dense films.", "g_per_cm3": 3.29}, "thermal_conductivity": {"method": "Calculated by the harmonic theory of Allen and Feldman, in r²SCAN+rVV10 without spin, by our plane-wave PAW DFT code. That relaxed each cell's atoms again at its volume, to 0.003 eV/Å, and found its force constants by perturbation theory, at 500 eV and Γ. They were interpolated to 4×4×4 wavevectors, with the long-ranged forces of the Born charges. A mode's diffusivity sums its couplings to the others by the heat flux, and we gave that sum's delta function a Gaussian's standard deviation of 1.6 to 1.7 meV, which is four spacings of the lower half of the modes. The modes have Bose–Einstein statistics, and the structure is frozen at every temperature. Anharmonicity, the long free paths of sound waves, any electrons' heat and a film's interfaces are left out.", "known_error": "It usually reads low, and it failed its check on films. For about 55 bulk oxide glasses at room temperature, it gave a median 0.8 of the measured value, and 0.65 to 1.1 for eight in ten. About a quarter of those were measured as diffusivities, which we multiplied by our own heat capacities. For 19 oxide and nitride films the median was 0.8 too, but that range was 0.5 to 1.6, and it predicted the changes between one laboratory's films no better than assuming none. In–Zn and In–Ga–Zn oxides read 0.45 to 0.75, and no oxide of Hf or Zr could be checked. Other temperatures are nearly unchecked, and the cold values can be much lower still, as Si₃N₄'s was at 100 K.", "numerical_tests": "In tests on three to fourteen oxide cells each, other k-points, a higher cutoff or HSE06 moved the value at 300 K by under 2%. Twice the atoms moved Al₂O₃'s by 2%, and SiO₂'s by −1 ± 8%. VASP's force constants, with our own sum, agreed within 3% in two cells.", "at_300_k_w_per_m_k": 0.879, "its_standard_error_over_the_cells": 0.03, "by_cell_at_300_k_w_per_m_k": {"1": 0.808, "2": 0.906, "3": 0.953, "4": 0.807, "5": 0.871, "6": 0.928}, "thermal_diffusivity_at_300_k_mm2_per_s": 0.439, "by_temperature_w_per_m_k": {"100 K": 0.372, "150 K": 0.556, "200 K": 0.695, "250 K": 0.799, "300 K": 0.879, "400 K": 0.987, "500 K": 1.05, "600 K": 1.1}}, "minimum_thermal_conductivity": {"method": "Cahill and Pohl's formula, for comparison, with the speeds of sound from Voigt's averages of VASP's r²SCAN+rVV10 elastic constants. For those a learned potential proposed how the ions follow a strain.", "known_error": "For about 75 oxides and nitrides, the value at 300 K was a median 1.0 times the measured one, and 0.7 to 1.6 for eight in ten. Such cells' Young's moduli average about a fifth under the measured ones, so the speeds are probably a tenth low.", "longitudinal_and_transverse_speeds_km_per_s": [7.27, 4.11], "at_300_k_w_per_m_k": 1.3, "at_high_temperature_w_per_m_k": 1.6}, "thermodynamics": {"method": "Our harmonic sums over the same r²SCAN+rVV10 modes of our DFT code, at constant volume.", "known_error": "They weren't checked against measurements. They leave out anharmonicity, expansion, the glass transition and the configurational entropy.", "heat_capacity_j_per_g_k": {"100 K": 0.194, "150 K": 0.32, "200 K": 0.432, "250 K": 0.527, "300 K": 0.607, "400 K": 0.726, "500 K": 0.805, "600 K": 0.858}, "vibrational_entropy_at_300_k_j_per_k_and_mole_of_atoms": 13.0, "zero_point_energy_mev_per_atom": 103.0}, "vibrations": {"method": "Our sums over the same harmonic r²SCAN+rVV10 modes and Allen–Feldman diffusivities of our DFT code, with the cells pooled. A participation ratio is 1 where all atoms share a mode's energy equally.", "known_error": "They weren't checked against measurements. In four cells of various glasses, VASP's wavenumbers agreed within about 5 cm⁻¹ (root mean square). So small a cell describes the lowest band poorly, and overstates a localised mode's participation ratio.", "columns": ["per cent of the modes", "their mean diffusivity in mm²/s", "per cent of the conductivity at 300 K", "their mean participation ratio at Γ", "per cent of the infrared intensity at Γ, by the Born charges of every cell"], "by_wavenumber_per_cm": {"0 to 100": [3.9, 0.862, 12.7, 0.14, 0.4], "100 to 200": [11.2, 0.566, 23.3, 0.28, 1.8], "200 to 300": [12.2, 0.486, 20.2, 0.43, 2.7], "300 to 400": [12.3, 0.455, 17.1, 0.46, 4.2], "400 to 500": [11.2, 0.399, 11.9, 0.43, 6.7], "500 to 600": [8.4, 0.311, 5.9, 0.38, 6.2], "600 to 700": [7.3, 0.214, 2.8, 0.29, 5.2], "700 to 800": [7.6, 0.19, 2.1, 0.25, 12.7], "800 to 900": [7.5, 0.215, 1.8, 0.23, 17.2], "900 to 1000": [6.6, 0.209, 1.2, 0.18, 16.3], "1000 to 1100": [6.0, 0.21, 0.8, 0.15, 11.8], "1100 to 1200": [3.0, 0.157, 0.2, 0.08, 5.5], "1200 to 1300": [1.2, 0.074, 0.0, 0.05, 2.6], "1300 to 1400": [1.0, 0.068, 0.0, 0.03, 3.9], "1400 to 1500": [0.3, 0.056, 0.0, 0.03, 0.9], "1500 to 1600": [0.1, 0.009, 0.0, 0.03, 0.1], "1600 to 1700": [0.1, 0.005, 0.0, 0.02, 0.1], "1700 to 1800": [0.1, 0.036, 0.0, 0.02, 0.4], "1800 to 1900": [0.1, 0.014, 0.0, 0.02, 0.3], "1900 to 2000": [0.1, 0.033, 0.0, 0.02, 0.8]}}, "dielectric_response": {"method": "Perturbation theory in r²SCAN+rVV10 by our DFT code, on a shifted 2×2×2 mesh, with the ions' part from the harmonic modes at Γ. One soft mode can dominate that part in a cell, so these are medians over every cell.", "known_error": "These weren't themselves checked against measurements. In 356 oxide cells both constants were a median 2% above those of a method in VASP, whose static constant erred by about 25% against measured oxides. That one was 1.6 to 1.8 times too high for five of nine films with much La or Zr, and only 0.4 to 0.6 of the four highest measured constants, those of Nb₂O₅, SrTa₂O₆, LaLuO₃ and a bismuth borate.", "electronic_dielectric_constant": 3.58, "static_dielectric_constant": 9.01, "mean_born_charges_e": {"B": 2.01, "N": -2.34, "O": -2.03, "Si": 3.2, "Y": 3.71}}, "notes_on_the_results": {"caution": ["In these cells, as last relaxed in r²SCAN+rVV10 by our DFT code, boron has only two neighbours within 2 Å at 5 of 30 sites. The learned potential's fast quench often leaves such atoms, which a real glass needn't have. In r²SCAN+rVV10, cells with them typically have a harmonic mode at 1,800 to 2,100 cm⁻¹, which cells without them lack."]}, "run_times": ["r²SCAN+rVV10 relaxation, perturbation theory with a field and Allen–Feldman sums in our DFT code, 6 runs (99 to 104 atoms): 347 to 445 s each on 16 vCPUs (AMD EPYC)."]}